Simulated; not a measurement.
{"formula": "Ba4AgBi8", "space_group": "Pmm2", "property": "orbital make-up of the electronic states", "method": {"name": "r²SCAN+rVV10, with Löwdin's projections of the states", "program": "our DFT code", "known_error": "In our tests on 61 crystals, our DFT code and VASP agreed within 0.05 eV on a centre and 1 point on a share nine times in ten, but another choice of orbitals often changes a share by 10 to 60% of itself, and typically moves a centre by 0.1 eV, or by 0.3 for an early metal's d and 0.7 for a metal's p."}, "notes": ["Our DFT code projects the states on free atoms' orbitals, made orthogonal by Löwdin's method, and our own script averages over energy, so counts and shares are approximate.", "A shell's centre is the mean energy of the middle 80% of its filled states, over all its element's atoms, and its marks are the means around their 10% and 90% points. Its count includes its share of the bonds, so a formally empty shell has one too.", "Energies are from the Fermi level, and states are counted down to −12 eV, or −17 for Ba 5p, Bi 6s and Bi 6p. A shell may have gaps between its marks, so its centre is a mean and needn't be a level. Weight in a distant band can pull a mark far out, and the centre too.", "Densities of states are of both spins, and are converged to about 5%, except beside narrow peaks and in dips. Those at the Fermi level are averaged over about 0.1 eV, so beside a steep edge they take in its tail.", "The rest of the states lies in shells that aren't named, such as most elements' outer s, or in no orbital, as between the atoms. Most metals' empty p shells aren't projected on, so their neighbours' counts and shares take in part of that weight.", "The empty d shell of Ba is projected on for the shares, and not for the counts.", "The d shell of Ba is wide enough to take in part of the neighbours' states, so its weight at the Fermi level can be too high.", "These states are calculated without spin–orbit coupling, which would split Ba 5p and Bi 6p."], "values": {"filled_shells": {"Ba 5p": {"electrons_per_atom": 6.0, "centre_eV": -13.93, "lower_mark_eV": -14.2, "upper_mark_eV": -13.2}, "Ag 4d": {"electrons_per_atom": 9.8, "centre_eV": -5.18, "lower_mark_eV": -5.5, "upper_mark_eV": -4.3}, "Bi 6s": {"electrons_per_atom": 1.9, "centre_eV": -10.72, "lower_mark_eV": -12.2, "upper_mark_eV": -7.9}, "Bi 6p": {"electrons_per_atom": 3.8, "centre_eV": -2.21, "lower_mark_eV": -5.2, "upper_mark_eV": -0.7}}, "states_at_the_fermi_level_per_eV_per_atom": 0.3, "mean_states_per_eV_per_atom_in_ranges_from_the_fermi_level": {"−1.5 to 0 eV": 0.56, "−0.3 to 0 eV": 0.34, "0 to 0.3 eV": 0.34, "0 to 1.5 eV": 0.47}, "shares_at_the_fermi_level_percent": {"Bi 6p": 73, "Ba 5d": 16, "Bi 6s": 5, "Ag 4d": 1, "the rest": 5}, "states_at_the_fermi_level_per_eV_per_atom_of_its_element": {"Ba 5d": 0.16, "Ag 4d": 0.057, "Bi 6s": 0.022, "Bi 6p": 0.36}}, "structure": {"cell": {"a": 4.718, "b": 5.146, "c": 18.866}, "sites": [["Ba", "1a", 0, 0, 0], ["Ba", "1b", 0, 0.5, 0.4845], ["Ba", "1c", 0.5, 0, 0.2022], ["Ba", "1d", 0.5, 0.5, 0.6971], ["Ag", "1a", 0, 0, 0.7706], ["Bi", "1a", 0, 0, 0.3509], ["Bi", "1a", 0, 0, 0.6227], ["Bi", "1b", 0, 0.5, 0.1585], ["Bi", "1b", 0, 0.5, 0.8541], ["Bi", "1c", 0.5, 0, 0.5136], ["Bi", "1c", 0.5, 0, 0.8551], ["Bi", "1d", 0.5, 0.5, 0.0499], ["Bi", "1d", 0.5, 0.5, 0.3376]], "relaxed_in": "r²SCAN+rVV10", "starting_structure": "a calculated one from the Alexandria database"}, "ground_state": {"method": "r²SCAN+rVV10", "program": "our DFT code", "energy_above_hull_meV_per_atom": 44, "magnetic_order": "none"}, "notes_on_the_results": {"notes": ["Within 1.5 eV of the Fermi level the density of states, per eV and atom and averaged over about 0.1 eV, is highest (0.83) at −1.25 eV. Within 1.5 eV of the Fermi level it is lowest (0.30) at the Fermi level.", "The remaining notes are on the crystal's structure and ground state.", "Spin–orbit coupling takes the ground state's density of states at the Fermi level from 0.30 to 0.37 per eV per atom."]}, "run_times": {"this_property": ["Our DFT code, r²SCAN+rVV10 single point with density of states, 2 runs (13 atoms, 168 k-points, 728-point k-mesh for the density of states): 2.0 min each on 16 vCPUs (AMD EPYC).", "Of these, the runs added for the analysis of the shells (methods run: r²SCAN+rVV10) used 33 vCPU-minutes.", "Of these, the runs added for the analysis of the Fermi level (methods run: r²SCAN+rVV10) used 31 vCPU-minutes.", "A calculation may also rest on runs that weren't added for it."]}}